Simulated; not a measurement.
{"fragment": "Al(CH3)2", "formula": "AlC2H6", "covered_by": "Cl*, 10 in the cell, or 8.6 a nm²", "face": "Al₃Sc(111)", "about": "Part of a network of reactions for the thermal atomic layer deposition of Al3Sc on itself. The slab was cut from the crystal at rev-vdW-DF2's lattice (a = 4.094 Å), and is 7.3 Å thick, with its lowest 50% of atoms held and Al and Sc outermost. In rev-vdW-DF2 it had the lowest surface energy of 9 endings of 5 low-index faces that aren't polar, each in its smallest cell, at chemical potentials midway between those of the film's equilibria with its two neighbouring solids. In rev-vdW-DF2's tests of this slab with Cl, CO and an adatom, a finer k-mesh than the energies' moved an energy of adsorption by up to 0.03 eV (2.3%), a wider cell (where the site was the same) by 0.04 eV (2.8%), and more held layers by 0.11 eV (7.6%), where the percentages are of those energies' mean size.", "method": "Plane-wave PAW DFT in our DFT code. rev-vdW-DF2 made the structures and vibrations, from starts that learned potentials proposed, and r²SCAN+rVV10, optB88-vdW and RPBE are single points on those structures. optB88-vdW is close kin to rev-vdW-DF2, so their agreement shows little. RPBE has no dispersion, so it binds large fragments too weakly, to the slab and to each other. A star marks what is adsorbed. Energies are electronic, with no zero-point energy unless they say so. PET-MAD ran with D3 dispersion. The slab is Al48Sc16, with its lowest 32 atoms held, in a cell of 1.16 nm² by 25 Å, with a dipole correction. Its k-mesh is 2×2 shifted for structures and 3×3 shifted for energies, which are extrapolated from a Gaussian smearing of 0.2 eV. Each energy had a search for lower electronic states. rev-vdW-DF2's also tested for a magnet, and the other methods have spin only where it found one. In a bond or a structure the slab's atoms are marked (s) and the layer's (l), and z is from the slab's highest atom under the layer alone. Atoms count as bonded within 1.22 times the sum of their covalent radii plus 0.1 Å, and hollows of different stacking aren't told apart. Wavenumbers are with the slab held still, so by the reduced mass the stretch of a bond to one of its atoms is too low, by up to about half where that atom is much the lighter. The layer is held still too, so the stretch of a heavy atom's bond to one of its light atoms can be several times too low. The layer's copies are spectators, and whatever the equation names is added to them. Every structure has that same count, which stay whole on the slab but are arranged anew, and its energy is taken against the layer alone, as its own search arranged it, which needn't be the lowest way. What is added can squeeze the spectators into the rest of a small cell, which can cost more than on a wide face at this coverage. Only a metal atom that is added, bare or in a complex, may bond to spectators, and not if one of its ligands is their like. Any other bond to one counts as another species, and so as another step. Whether such a layer would form, or last at a process's temperature, isn't tested here.", "the_layer_alone_in_rev-vdW-DF2": {"copies_by_their_bonds": {"Cl to 1 Al and 1 Sc": 10}}, "known_errors": ["Against 9 binding energies of H, O and small molecules on Ru, Rh and Ir, derived from measurements, the mean absolute error was 0.33 eV (29% of the mean size) in rev-vdW-DF2, 0.49 (43%) in r²SCAN+rVV10, 0.33 (29%) in optB88-vdW and 0.29 (25%) in RPBE. In rev-vdW-DF2, all of them were too strong. RPBE's error is mostly that of NH₃ and two alkanes, which it binds too weakly or not at all. In rev-vdW-DF2, 7 differences between them of over 0.2 eV (0.61 on average) were 25% off, and 100% had the right sign. So rev-vdW-DF2 missed our pass mark (0.2 eV and 25%, with differences under 50% off and 85% right in sign). Trends between faces are barely tested. No measured case had a halogen, a precursor or a large ligand, or was on Mo or a compound.", "In all 26 whole reactions that were checked against tabulated enthalpies (of metal halides, carbonyls and RuO₄), all four methods put the way from the gaseous precursor to the film too far uphill, by a mean 1.6 to 1.9 eV a molecule (47% to 57% of the mean size). Their spread doesn't show this error, and how it's shared among the steps is unknown.", "That check is of clean faces. Among spectators only two values were checked, water's binding among O on Ru and CO's barrier to burning among O on Rh (with 0.44 of a layer, against the measured 0.5), and the mean absolute error was 0.18 eV (20% of the mean size) in rev-vdW-DF2, 0.33 (37%) in r²SCAN+rVV10, 0.18 (21%) in optB88-vdW and 0.27 (30%) in RPBE. These are too few for a pass.", "A lower arrangement may exist. A fragment that is no step's reactant has seldom had such a start.", "Of 161 random states and tops on covered faces, a search twice as long from another seed found one lower by over 0.1 eV for 29 (18%), by 1.12 eV at most, and only a higher one for 25. It found one for 1 of the 2 that had none.", "In 14 random cases with no spin in the narrower cells, VASP's r²SCAN+rVV10 gave the saddles' heights over their two ends within 0.008 eV of this program's on average (1.0% of their mean size), and 0.04 eV at worst."], "search": "The learned potential PET-MAD relaxed 64 starts, and then 48 changes to the lowest. Some were set aside, as a spectator rose out of contact with the slab (2 starts). Another learned potential relaxed the lowest again. DFT relaxed 5 of the proposed structures.", "reaction": "Al(solid) + 2 CH4(g) → Al(CH3)2* + H2(g)", "its_energy_eV": {"covered": {"rev-vdW-DF2": 0.48, "r²SCAN+rVV10": 0.6, "optB88-vdW": 0.18, "RPBE": 0.98, "range": "0.80 eV, 143% of their mean size (0.42 eV without RPBE)", "signs": "agree"}, "clean": {"rev-vdW-DF2": 0.29, "r²SCAN+rVV10": 0.33, "optB88-vdW": 0.14, "RPBE": 0.91}}, "rise_from_the_clean_face_eV": {"rev-vdW-DF2": 0.18, "r²SCAN+rVV10": 0.27, "optB88-vdW": 0.03, "RPBE": 0.07, "range": "0.24 eV, 175% of their mean size (0.24 eV without RPBE)", "signs": "too near zero to tell"}, "in_rev-vdW-DF2": {"bonded": "it lies clear of the slab; Al to a spectator's Cl (×2)", "bonded_on_the_clean_face": "Al to 2 Al and 1 Sc; C to 1 Sc", "bonds_to_the_slab_Å": "none, and the nearest contact is 4.04 Å", "own_bonds_Å": {"Al1–C2": 1.95, "C2–H3": 1.1, "C2–H4": 1.1, "C2–H5": 1.1, "Al1–C6": 1.95, "C6–H7": 1.1, "C6–H8": 1.1, "C6–H9": 1.1}, "bader_charge_e": 0.86, "bader_charges_e": {"Al1": 2.28, "C2": -0.72, "H3": 0.01, "H4": 0.0, "H5": 0.0, "C6": -0.72, "H7": 0.0, "H8": 0.0, "H9": 0.01}, "work_function_eV": {"the_layer_alone": 5.17, "with_it": 5.03}, "wavenumbers_cm-1": "37 90 96 112 122 131 138 220 244 559 600 620 679 704 712 1186 1188 1395 1396 1400 1404 2932 2932 3003 3004 3011 3012", "to_the_nearest_spectators_Å": ["Al1–Cl(l) 2.30", "Al1–Cl(l) 2.37", "H3–Cl(l) 3.15"], "structure_Å": "Al1 0.00 0.00 3.78; C2 -1.54 -0.91 4.55; H3 -2.13 -1.44 3.79; H4 -1.22 -1.66 5.29; H5 -2.22 -0.21 5.07; C6 1.47 0.94 4.65; H7 2.00 0.28 5.35; H8 1.11 1.81 5.23; H9 2.20 1.31 3.92; Cl(l) 0.97 -1.50 2.32; Cl(l) -0.90 1.60 2.29; Cl(l) -4.01 -2.99 1.79"}, "notes": ["Al(CH3)2* is bound differently on the clean face (Al to 2 Al and 1 Sc; C to 1 Sc), so the two faces' values are of unlike states."], "run_times": ["a search for a fragment's layers with the learned potential PET-MAD (80 atoms): 886 s on 16 vCPUs (AMD EPYC).", "anneals by molecular dynamics, and relaxations with a learned potential, and not DFT (74 atoms): 28 s on one shared H100.", "relaxations with a learned potential, and not DFT, 2 runs (74 to 83 atoms): 1 to 2 s each on one shared H100.", "rev-vdW-DF2 relaxation of a slab in our DFT code, 10 runs (74 to 83 atoms): 23 to 265 s each on 16 vCPUs (AMD EPYC, Intel Xeon).", "rev-vdW-DF2 single point on a slab in our DFT code, with a search for lower electronic states, 4 runs (74 to 83 atoms): 25 to 368 s each on 16 vCPUs (AMD EPYC, Intel Xeon).", "a search for a fragment's poses with the learned potential PET-MAD (73 atoms): 582 s on 16 vCPUs (AMD EPYC).", "a search for a fragment's poses among spectators with the learned potential PET-MAD (83 atoms): 279 s on 16 vCPUs (AMD EPYC).", "r²SCAN+rVV10 single point on a slab in our DFT code, with a search for lower electronic states, 2 runs (74 to 83 atoms): 120 to 223 s each on 16 vCPUs (Intel Xeon).", "optB88-vdW single point on a slab in our DFT code, with a search for lower electronic states, 2 runs (74 to 83 atoms): 31 to 51 s each on 16 vCPUs (AMD EPYC, Intel Xeon).", "RPBE single point on a slab in our DFT code, with a search for lower electronic states, 2 runs (74 to 83 atoms): 18 to 91 s each on 16 vCPUs (AMD EPYC, Intel Xeon).", "rev-vdW-DF2 force constants of an adsorbate by finite differences in our DFT code, 2 runs (83 atoms): 464 to 1,034 s each on 16 vCPUs (AMD EPYC, Intel Xeon)."]}